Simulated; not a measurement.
{"formula": "Mn2Pd7Au3", "space_group": "Fmmm", "property": "magnetic ground state among collinear orders", "method": {"name": "r²SCAN", "program": "dft", "known_error": "On metals of V to Ni other than oxides and halides in our tests, it told rightly whether a magnet has a net moment or is an antiferromagnet in 82 of 96, made strong magnets' net moments 14% too large on average, and gave moments to 13 of 22 that have no magnetic order. Its competing phases and elements may have used any of our builds. Put on one zero, their energies agreed within 0.13 meV per atom in nine of ten, but about one magnetic run in fifty ended in another state."}, "notes": ["The moments are spins alone, and a site's is that within a sphere whose radius is about 0.4 of its atom's shortest bond.", "A label such as Au2 counts that element's sites, in the structure's order.", "The values with spin–orbit coupling rest on a further run, with no atom moved and the spins started along c. All the others leave it out.", "Plain r²SCAN's moments in the antiferromagnetic metals that we tested were about right where the measured ones are large, but 1 to 2 μB too high where those are about 2 μB or less. Plain r²SCAN also gives moments, small or large, to many metals that have no magnetic order."], "caution": "Some of these results are doubtful; see the notes after them.", "values": {"magnetic_order": "antiferromagnetic", "kind_of_order_is_decided_in_this_method": true, "net_moment_μB_per_formula_unit": 0.0, "site_moments_μB": {"Mn": [4.27, -4.27], "Au2": [0.04, -0.04]}, "with_spin_orbit": {"sizes_of_spin_moments_μB": {"Mn": 4.26}}, "without_it_on_the_same_k_points": {"sizes_of_spin_moments_μB": {"Mn": 4.27}}, "list_of_orders": [{"order": "the ground state's order (spins opposed in none of the Mn–Mn pairs at 3.98 Å, all at 4.81 Å, none at 5.64 Å and all at 5.67 Å)", "energy_meV_per_magnetic_atom": -15.4}, {"order": "spins opposed in half of the Mn–Mn pairs at 3.98 Å, half at 4.81 Å, all at 5.64 Å and all at 5.67 Å", "energy_meV_per_magnetic_atom": -15.3}, {"order": "spins opposed in half of the Mn–Mn pairs at 3.98 Å, 2/3 at 4.81 Å, all at 5.64 Å and all at 5.67 Å", "energy_meV_per_magnetic_atom": -14.5}, {"order": "spins opposed in half of the Mn–Mn pairs at 3.98 Å, half at 4.81 Å, all at 5.64 Å and none at 5.67 Å", "energy_meV_per_magnetic_atom": -13.1}, {"order": "parallel spins", "energy_meV_per_magnetic_atom": 0}, {"order": "spins opposed in all of the Mn–Mn pairs at 3.98 Å, 2/3 at 4.81 Å, none at 5.64 Å and none at 5.67 Å", "energy_meV_per_magnetic_atom": 6.7}]}, "structure": {"cell": {"a": 5.64, "b": 7.796, "c": 16.965}, "sites": [["Mn", "8i", 0, 0, 0.3329], ["Pd", "4a", 0, 0, 0], ["Pd", "8f", 0.25, 0.25, 0.25], ["Pd", "16j", 0.25, 0.25, 0.0845], ["Au", "4b", 0, 0, 0.5], ["Au", "8i", 0, 0, 0.1666]], "relaxed_in": "r²SCAN", "starting_structure": "a calculated one from the Alexandria database"}, "ground_state": {"method": "r²SCAN", "program": "dft", "energy_above_hull_meV_per_atom": 10}, "notes_on_the_results": {"notes": ["By their coarse meshes of k-points, the list's energies can be several meV off.", "Spins are parallel out to 3.98 Å, and opposed in all of the Mn–Mn pairs at 4.81 Å and in none at 5.64 Å. The spins form (011) layers 1.2 to 2.4 Å apart, two up and two down.", "This is the lowest state found from 12 collinear starts. The list's distances and energies, per Mn, are from rougher runs with fewer k-points, on the structure relaxed from parallel spins. With the full k-points, and relaxed only where that promised a gain, this state lies 14.8 meV per Mn below parallel spins. Relaxing this order promised next to no gain, so its structure is the one to which the parallel start relaxed. The list leaves out further states, from −10.3 up.", "By our own fit to the orders' energies, the couplings compete. So a non-collinear order, which this search leaves out, is likely to be lower."]}}